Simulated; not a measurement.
{"formula": "MnB", "space_group": "Pnma", "property": "relaxed structure and ground state", "method": {"name": "revPBE", "program": "dft", "in_general": "The crystal is relaxed with density functional theory in a plane-wave PAW code, using revPBE, a GGA functional, with spin. DFT starts from a learned potential's guess (PET-MAD or PET-OMat) where that lies near the starting structure, and from the starting structure too where the guess goes far. A few collinear magnetic orders are tried wherever a moment survives, and the relaxation keeps the starting symmetry unless such an order lowers it. All this is at 0 K, for perfectly ordered crystals, without zero-point energy, spin–orbit coupling, a Hubbard U or long-range dispersion forces."}, "structure": {"cell": {"a": 5.48, "b": 2.993, "c": 4.133}, "sites": [["Mn", "4c", 0.1754, 0.25, 0.1231], ["B", "4c", 0.0335, 0.25, 0.615]], "relaxed_in": "revPBE", "starting_structure": "a measured one from the Crystallography Open Database", "before_relaxation": {"space_group": "Pnma", "cell": {"a": 5.563, "b": 2.977, "c": 4.147}, "sites": [["Mn", "4c", 0.1759, 0.25, 0.1208], ["B", "4c", 0.0341, 0.25, 0.6128]]}}, "values": {"volume_Å3_per_atom": 8.47, "density_g_per_cm3": 6.44, "formation_energy_eV_per_atom": -0.494, "band_gap_eV": 0.0, "magnetic_order": "ferromagnetic", "net_spin_moment_μB_per_formula_unit": 1.9, "largest_atomic_spin_moment_μB": 1.88}, "measured": ["Measured at 300 K: a = 5.563 Å, b = 2.977 Å and c = 4.147 Å (Bocarsly et al., Chemistry of Materials, 2019; COD 4003013). The relaxed volume is 1.3% smaller. In the measured cell, the relaxed fractional coordinates put every atom within 0.01 Å of its measured place."], "notes_on_the_results": {"notes": ["Relaxed MnB: space group Pnma, 8 atoms in the primitive cell, 8.47 Å³ per atom, 6.44 g/cm³", "Neighbours: Mn has 7 B at 2.17 to 2.24 Å and 10 Mn at 2.64 to 2.99 Å. B has 2 B at 1.81 Å (111° apart) and 7 Mn at 2.17 to 2.24 Å.", "Formation energy: −0.494 eV per atom, from α-Mn (space group I-43m, taken as ferrimagnetic, unlike the real metal) and α-rhombohedral B (space group R-3m).", "Magnetism: ferromagnetic, with a net moment of 1.90 μB per formula unit (μ₀M = 1.308 T). The moments within atomic spheres, whose radii are about 0.4 of each atom's shortest bond and so grow with it, are Mn 1.88, B −0.07 μB.", "This is the lowest state found from 19 collinear starts. On the structure relaxed from parallel spins, rougher runs with fewer k-points give the states these energies in meV per Mn, by the share of Mn–Mn pairs that are opposed: parallel, 0; none at 2.64 Å, half at 2.68 Å and half at 2.93 Å, +79; 1/4 at 2.64 Å, half at 2.68 Å and 1/4 at 2.93 Å, +90; half at 2.64 Å, half at 2.68 Å and none at 2.93 Å, +107; all at 2.64 Å, none at 2.68 Å and all at 2.93 Å (1.5 μB on Mn), +170. With each relaxed and with the full k-points, the best other state lies 73 meV per Mn higher. The list leaves out further states, from +145 up.", "Band gap (revPBE): none, so it is a metal. The density of states at the Fermi level, averaged over about 0.1 eV, is 0.44 per eV per atom. Its spin polarisation is 26%, in favour of the majority spin."]}, "run_times": {"this_calculation": ["revPBE single point, 16 runs: from 5 s (8 atoms, 120 k-points, spin-polarised) to 13 s (8 atoms, 1,274 k-points, spin-polarised) on 4 vCPUs (AMD EPYC), summing to 2.1 min.", "revPBE single point, 11 runs (spin-polarised): from 3 s (16 atoms, 240 k-points, light settings) to 30 s (16 atoms, 648 k-points) on 16 vCPUs, summing to 92 s.", "revPBE relaxation, 3 runs (spin-polarised): from 4 s (8 atoms, 540 k-points, 8 steps) to 9 s (16 atoms, 324 k-points, 6 steps) on 16 vCPUs (AMD EPYC), summing to 21 s.", "revPBE single point with band energies (8 atoms, 1,274 k-points, bands at 506 k-points, spin-polarised): 7 s on 16 vCPUs (AMD EPYC).", "Together these used 40 vCPU-minutes."]}}